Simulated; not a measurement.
{"formula": "LaNiZn", "space_group": "P-62m", "property": "surface energy and work function", "of": {"face": "(0 0 0 1)", "terminations": ["Ni2Zn3, with La3Ni at 1.95 Å beneath it as cut", "La3Ni, with Ni2Zn3 at 1.95 Å beneath it as cut"]}, "method": {"name": "r²SCAN on a slab", "program": "dft", "known_error": "In our r²SCAN tests, work functions were 0.2 eV too low on average and up to 0.7 (37 faces of 16 crystals), and five elements' mean surface energies within 21% of measurement; compounds' are untested."}, "notes": ["The slab has no spin, so any moment that Ni would take up at the face is left out.", "The surface stress is rough: in our test on one face of a metal, it went from 0.8 to 1.9 N/m with the mesh and the thickness.", "The cut breaks 19.8 La–Zn (3.25 to 3.28 Å), 13.2 La–Ni (2.92 Å) and 6.6 Ni–Zn (2.53 Å) bonds per nm², for the two new faces together.", "The slab's two sides differ, so its energy and stress are their means, and any pair of numbers is in the order of the terminations.", "The slab is bare and stoichiometric. A learned potential (PET-OMat) chose its cut and starting positions, from which r²SCAN relaxed it, with its middle held. A reconstruction may have been missed, and no other thickness was tried."], "values": {"mean_surface_energy_J_per_m2": 1.24, "work_function_eV": [3.95, 2.78], "mean_tensile_surface_stress_averaged_over_directions_N_per_m": 1.0, "outer_atoms_move_out_from_slab_middle_A": [{"Ni": -0.14, "Zn": -0.05}, {"La": -0.08, "Ni": -0.3}]}, "structure": {"cell": {"a": 7.245, "c": 3.906}, "sites": [["La", "3f", 0.4189, 0, 0], ["Ni", "1a", 0, 0, 0], ["Ni", "2d", "1/3", "2/3", 0.5], ["Zn", "3g", 0.7771, 0, 0.5]], "relaxed_in": "r²SCAN", "starting_structure": "a calculated one from the Materials Project", "slab": {"atoms": 27, "thickness_A": 11.7, "surface_cell": {"a": 7.24, "b": 7.24, "gamma": 120.0}}}, "ground_state": {"method": "r²SCAN", "program": "dft", "energy_above_hull_meV_per_atom": 7, "magnetic_order": "none"}, "run_times": {"this_property": ["The learned potential PET-OMat, first guess at the structure, which DFT may not use (9 atoms): 6 s on 4 vCPUs (AMD EPYC).", "The learned potential PET-OMat, screening and relaxations of candidate slabs, 3 runs (at most 112 atoms): from 36 s (1 face) to 3.3 min (10 faces) on 16 vCPUs, summing to 4.8 min.", "r²SCAN relaxation in a fixed cell, 4 runs (cell with vacuum): from 46 s (27 atoms, 25 k-points, 5 steps) to 2.3 min (36 atoms, 30 k-points, 6 steps) on 16 vCPUs, summing to 5.2 min.", "r²SCAN relaxation in a fixed cell (72 atoms, 15 k-points, cell with vacuum, 5 steps): 13 s on one H100 GPU.", "r²SCAN relaxation in a fixed cell (18 atoms, 50 k-points, cell with vacuum, 5 steps): 2.9 min on 4 vCPUs (Intel Xeon 6975P-C).", "r²SCAN single point, 5 runs: from 52 s (9 atoms, 1,088 k-points) to 8.3 min (9 atoms, 1,225 k-points) on 4 vCPUs, summing to 19 min.", "r²SCAN single point, 6 runs: from 25 s (27 atoms, 64 k-points, cell with vacuum) to 5.5 min (72 atoms, 28 k-points, cell with vacuum) on 16 vCPUs, summing to 14 min.", "Together these used 7.9 vCPU-hours and 13 s of an H100.", "These runs were for 6 cuts of its faces together."]}}